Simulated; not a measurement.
{"formula": "RbCuO2", "space_group": "Cmcm", "property": "Bader charges", "method": {"name": "r²SCAN, with Bader's analysis of the density", "program": "our DFT code", "known_error": "In our tests on over 100 crystals, our DFT code's and VASP's mean charges of an element differed by 0.01 e in the median, and by about 0.3 e at most, in perchlorates, where our DFT code's match a calculation with all the electrons."}, "notes": ["A Bader charge is not an oxidation state: in a salt it's usually smaller, and in an alloy it also counts how the atoms share the space.", "Our own script averages the atoms' charges, and gives any maximum of the density on a bond between two like atoms of a non-metal or metalloid to those atoms.", "The remaining notes are on the crystal's structure and ground state.", "In our tests on oxides and fluorides of Cu or Ag that is beyond divalent, the gap in r²SCAN was typically 45 to 65% narrower than HSE06's, which may itself be too wide."], "structure": {"cell": {"a": 4.84, "b": 11.878, "c": 5.407}, "sites": [["Rb", "4c", 0, 0.1915, 0.25], ["Cu", "4c", 0, 0.498, 0.25], ["O", "8f", 0, 0.3976, -0.0038]], "relaxed_in": "r²SCAN", "starting_structure": "a measured one from the Crystallography Open Database"}, "values": {"mean_charges_e": {"Rb": 0.86, "Cu": 1.22, "O": -1.04}, "mean_basin_volumes_Å3": {"Rb": 27.1, "Cu": 13.0, "O": 16.4}}, "ground_state": {"method": "r²SCAN", "program": "our DFT code", "energy_above_hull_meV_per_atom": 0, "magnetic_order": "none"}, "notes_on_the_results": {"notes": ["The basins leave out 6% of the cell, where the density is under 0.001 electrons per bohr³."]}, "run_times": {"this_property": ["Our DFT code, r²SCAN single point with Bader charges (8 atoms, 300 k-points): 11 s on 4 vCPUs (AMD EPYC)."]}}